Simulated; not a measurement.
{"formula": "NaGaO2", "space_group": "Pna2_1", "property": "orbital make-up of the electronic states", "method": {"name": "r²SCAN, with Löwdin's projections of the states", "program": "our DFT code", "known_error": "In our tests on 61 crystals, our DFT code and VASP agreed within 0.05 eV on a centre and 1 point on a share nine times in ten, but another choice of orbitals often changes a share by 10 to 60% of itself, and typically moves a centre by 0.1 eV, or by 0.3 for an early metal's d and 0.7 for a metal's p."}, "notes": ["Our DFT code projects the states on free atoms' orbitals, made orthogonal by Löwdin's method, and our own script averages over energy, so counts and shares are approximate.", "A shell's centre is the mean energy of the middle 80% of its filled states, over all its element's atoms, and its marks are the means around their 10% and 90% points. Its count includes its share of the bonds, so a formally empty shell has one too.", "What a shell has below the lowest energy that is counted, as in the 2s bands of N, O and F, is left out, so its count can be short.", "Energies are from the valence-band top, and states are counted down to −12 eV, or −17 for Ga 4s. A shell may have gaps between its marks, so its centre is a mean and needn't be a level. Weight in a distant band can pull a mark far out, and the centre too.", "The shares of the highest filled and the lowest empty state are means over any states that are degenerate with them. Those within 0.3 eV can differ, since a flatter band nearby can outweigh that state.", "The remaining notes are on the crystal's structure and ground state.", "The gap in r²SCAN is typically 20 to 30% too narrow, by our tests."], "caution": "Some of these results are doubtful; see the notes after them.", "structure": {"cell": {"a": 5.516, "b": 7.189, "c": 5.284}, "sites": [["Na", "4a", 0.0673, 0.1225, 0], ["Ga", "4a", 0.0639, 0.6262, 0.0159], ["O", "4a", 0.0398, 0.5888, 0.3617], ["O", "4a", 0.1124, 0.1632, 0.4353]], "relaxed_in": "r²SCAN", "starting_structure": "a measured one from the Crystallography Open Database"}, "values": {"filled_shells": {"Ga 4s": {"electrons_per_atom": 0.5, "centre_eV": -4.78, "lower_mark_eV": -6.1, "upper_mark_eV": -3.1}, "Ga 4p": {"electrons_per_atom": 0.9, "centre_eV": -2.62, "lower_mark_eV": -6.6, "upper_mark_eV": -1.2}, "O 2p": {"electrons_per_atom": 5.1, "centre_eV": -1.37, "lower_mark_eV": -4.0, "upper_mark_eV": -0.2}}, "shares_within_0.3_eV_of_the_valence_band_top_percent": {"O 2p": 97, "the rest": 3}, "shares_within_0.3_eV_of_the_conduction_band_bottom_percent": {"Ga 4s": 17, "O 2p": 8, "Ga 4p": 1, "the rest": 74}, "shares_of_the_highest_filled_state_percent": {"O 2p": 96, "the rest": 4}, "shares_of_the_lowest_empty_state_percent": {"Ga 4s": 16, "O 2p": 5, "the rest": 79}}, "ground_state": {"method": "r²SCAN", "program": "our DFT code", "energy_above_hull_meV_per_atom": 0, "magnetic_order": "none"}, "notes_on_the_results": {"notes": ["The rest of the states lies in shells that aren't named, such as most elements' outer s, or in no orbital, as between the atoms. At the conduction-band bottom it is so large that the named shells are a poor description. Most metals' empty p shells aren't projected on, so their neighbours' counts and shares take in part of that weight."]}, "run_times": {"this_property": ["Our DFT code, r²SCAN single point with density of states (16 atoms, 100 k-points, 880-point k-mesh for the density of states): 32 s on 16 vCPUs (AMD EPYC)."]}}